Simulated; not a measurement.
{"material": "amorphous SiO₂/largely crystalline HfO₂ with an oxide layer of Mg, at 10.9×10¹⁴ cations/cm²", "family": "thinner and thicker dipole layers between amorphous silica and largely crystalline hafnia", "design": {"dopant": "Mg", "codopant": null, "share": 50, "cations": 12}, "added_cations_1e14_per_cm2": {"Mg": 10.88}, "method": "Learned potentials made this structure. NEP89 quenched the two films, and PET-MAD relaxed them, and then, with every mass set to 25 u, melted the middle of the stack at 5000 K, held it at 3200 K for 4.5 ps, cooled it to 1400 K in 9 ps and then to 100 K, and relaxed it. r²SCAN at 500 eV (PAW, Γ point, dipole correction) then relaxed it for up to 12 steps, towards 0.12 eV/Å. Atoms tagged 0 stayed where the potentials put them, and those tagged 2 moved as one body. The undoped stacks' and crystalline oxides' values were calculated beforehand in the DFT code, with the same PAW files. A threshold shift is the vacuum step of a blank, which is the same stack with a layer of HfO₂, less this stack's. The blank's layer has as many cations as this one. What HSE06 adds to the blank is taken from a blank with eight. No cell was tested for whether bonds still join the silica to the hafnia.", "check_against_measurements": "At this dose the method failed its check. With La, Al and Y, mean shifts from the blank were 0.37 V off, where predicting no shift gives 0.29, though the three came out in the measured order. From the stack with no layer, which wasn't the check's zero, they were 0.20 V off. The measured values were interpolated or scaled from other doses, and the other elements and quantities are unchecked at this one. Measured with Mg alone, in other stacks: −0.2 V (Ritzenthaler et al., ICICDT 2015) and −0.5 V (Sato et al., VLSI Symposium 2008), both at unknown doses.", "limits": "There is no silicon channel, gate metal or fixed charge, and the layer was put at the interface by hand. The potentials have no explicit long-range electrostatics. PET-MAD's energies favour large dipoles more than r²SCAN's do, so it probably exaggerates differences between layers. The slab's free faces can set its gap. The melt's height is fixed by an assumed volume for each oxide, which the added thickness mostly repeats.", "note": "This is one small glass. Its step scatters from glass to glass by 0.6 to 1.2 V, depending on the layer, so only the mean of many is a prediction. A state's shares are as the DFT code divides it among the atoms, and another division would give other shares.", "zero_of_the_shifts": "The blank only adds HfO₂ to HfO₂, which should shift nothing, yet its vacuum step lies 0.41 ± 0.05 V from that of the stack with no layer, for an unknown cause. So the zero of these shifts is unsure by about that much, and those from the blank were mostly more negative than the measured ones.", "threshold_shift_of_all_cells_V": {"mean": -0.498, "standard_error": 0.091, "cells": 128, "mean_from_the_stack_with_no_layer": -0.088}, "r2SCAN": {"vacuum_step_hafnia_less_silica_eV": -1.303, "slab_gap_eV": 4.096, "highest_filled_state_shares": {"Si": 0.04, "O": 0.94, "Hf": 0.0, "Mg": 0.02}, "lowest_empty_state_shares": {"Si": 0.05, "O": 0.59, "Hf": 0.16, "Mg": 0.19}, "threshold_shift_V": 0.04, "largest_force_left_eV_per_angstrom": 0.1, "dopants": {"Mg": {"effective_coordination_number": 4.0, "oxygen_bond_angstrom": 2.003, "share_of_its_oxygens_on_Si": 0.59, "share_of_its_oxygens_on_Hf": 0.44}}, "Si_O_Si_bridges": 39, "oxygens_on_one_Si": 18, "O_O_bonds": 0}, "structure_from_the_learned_potentials": {"cell_angstrom": [10.5, 10.5, 29.0], "elements": "Si Si O O Si O Si O Si Si O O O O O O Si O O Si O O Si O O O O O Si O O O O Si O O Si Si O O Si O Si Si O O Si Si O O O O O O Si O O O O O O O Si O O Si O Si Si O O Si O O O Hf Hf O Hf Hf O Hf Hf O O O O O O Hf O O O O O O O O O Hf Hf O O O Hf Hf O O O Hf O O O O Hf O Hf O O Hf Hf O Hf Hf Hf Hf O O O O O Hf O Hf O O O O O Hf O O O Hf Mg Mg Mg Mg Mg Mg O O O O Mg O O Mg Mg O O O Mg Mg O O Mg O", "tags": "101011110001111000100001101100000001100111100011101010011100011000010001112212221112122122111221222121121112122221211122121121211122221121211122111111111111111111111111", "positions_angstrom": [[9.379, 3.489, 11.84], [3.743, 7.962, 6.332], [1.184, 10.107, 12.905], [6.683, 7.696, 8.227], [9.234, 5.678, 13.92], [1.209, 7.642, 9.717], [5.775, 8.082, 11.498], [2.742, 5.621, 9.405], [7.82, 4.75, 7.385], [2.595, 2.684, 7.662], [5.491, 1.182, 6.498], [9.991, 7.104, 14.138], [4.102, 5.359, 12.84], [3.711, 0.706, 13.672], [5.324, 9.104, 10.368], [7.615, 5.301, 8.904], [2.109, 6.927, 8.642], [10.08, 1.79, 8.498], [6.244, 6.672, 10.709], [6.416, 6.373, 9.112], [4.412, 10.348, 8.46], [3.906, 3.559, 7.981], [4.159, 0.345, 6.924], [7.063, 8.387, 12.38], [4.452, 7.877, 12.368], [9.396, 4.462, 7.222], [4.632, 0.982, 11.021], [6.3, 0.694, 13.182], [6.806, 7.455, 6.615], [1.114, 6.364, 7.51], [6.284, 1.548, 8.995], [2.072, 2.208, 9.098], [2.573, 7.153, 5.48], [4.028, 4.717, 9.102], [5.128, 5.672, 8.449], [10.34, 3.415, 10.495], [10.118, 8.063, 9.763], [6.64, 1.864, 7.429], [7.368, 5.939, 6.36], [2.435, 3.301, 12.313], [3.092, 4.105, 16.146], [9.697, 4.63, 15.071], [1.216, 10.115, 11.256], [9.496, 8.738, 6.687], [3.752, 9.564, 6.032], [1.523, 3.654, 6.988], [4.838, 1.129, 12.632], [0.559, 2.19, 9.723], [4.509, 4.031, 10.548], [0.493, 5.216, 5.292], [7.079, 3.018, 14.813], [6.892, 3.44, 7.152], [9.863, 2.419, 12.993], [9.544, 8.254, 8.248], [1.056, 6.641, 5.918], [9.157, 7.128, 10.534], [10.402, 9.452, 10.607], [0.878, 1.197, 10.985], [3.296, 7.754, 7.896], [2.926, 1.389, 6.771], [8.011, 1.134, 7.032], [4.467, 4.108, 15.329], [3.853, 3.926, 12.123], [10.473, 7.84, 5.735], [5.292, 7.533, 6.0], [9.605, 1.288, 7.004], [10.063, 10.273, 6.622], [4.202, 10.207, 10.039], [0.107, 3.94, 6.284], [7.954, 8.522, 6.145], [10.096, 2.412, 5.896], [3.936, 6.857, 13.534], [5.875, 2.207, 20.135], [8.267, 6.9, 19.148], [1.998, 3.925, 21.891], [8.718, 0.424, 23.273], [8.335, 3.756, 16.199], [4.716, 7.43, 21.697], [3.471, 0.426, 23.282], [6.132, 2.176, 22.172], [6.305, 0.561, 18.029], [2.091, 9.086, 17.408], [1.978, 2.245, 18.05], [9.969, 3.929, 21.687], [1.101, 0.442, 17.962], [9.968, 0.427, 21.69], [4.767, 2.18, 23.649], [5.814, 9.099, 20.11], [4.717, 0.43, 21.695], [0.885, 5.676, 22.172], [5.985, 3.863, 18.159], [8.665, 10.409, 14.658], [0.832, 2.169, 19.98], [9.966, 7.428, 21.687], [1.997, 7.428, 21.892], [8.382, 1.848, 16.917], [10.015, 2.179, 23.647], [7.575, 9.177, 23.696], [7.575, 5.672, 23.701], [7.848, 10.392, 16.844], [6.132, 9.176, 22.174], [7.218, 5.41, 16.322], [6.59, 9.248, 15.843], [2.325, 2.177, 23.708], [10.001, 7.547, 19.489], [10.126, 0.432, 19.506], [3.292, 5.696, 19.78], [2.326, 9.177, 23.707], [3.539, 9.473, 16.162], [3.47, 7.427, 23.284], [7.247, 0.426, 21.881], [4.717, 3.934, 21.697], [1.997, 0.427, 21.894], [3.575, 1.98, 19.163], [0.884, 2.176, 22.176], [5.666, 7.279, 17.937], [6.934, 5.754, 18.285], [5.826, 5.656, 20.05], [10.016, 9.173, 23.647], [8.721, 7.423, 23.273], [9.917, 3.728, 19.594], [7.574, 2.174, 23.696], [4.949, 0.338, 19.526], [4.455, 7.546, 19.497], [0.884, 9.176, 22.175], [1.921, 5.733, 18.292], [7.247, 3.927, 21.882], [3.497, 9.476, 19.061], [7.643, 5.895, 13.662], [8.833, 1.998, 19.654], [7.244, 7.424, 21.889], [3.47, 3.926, 23.283], [10.016, 5.674, 23.644], [8.72, 3.924, 23.272], [0.451, 5.716, 19.937], [0.565, 9.202, 20.082], [4.767, 5.677, 23.658], [9.028, 9.683, 18.338], [2.324, 5.677, 23.703], [4.596, 3.903, 19.547], [3.118, 7.33, 17.835], [8.545, 4.274, 18.267], [4.769, 9.179, 23.653], [6.13, 5.674, 22.18], [6.272, 2.607, 10.538], [8.079, 1.692, 13.611], [10.196, 9.205, 14.238], [1.254, 1.906, 12.874], [6.087, 5.306, 14.758], [7.028, 9.474, 13.989], [4.96, 6.905, 14.773], [7.834, 3.085, 11.588], [3.328, 4.155, 17.81], [2.688, 9.838, 10.57], [5.224, 2.435, 14.814], [2.521, 7.472, 13.915], [4.988, 2.823, 12.726], [5.032, 8.181, 16.299], [1.165, 6.927, 15.208], [2.424, 2.606, 16.075], [2.086, 5.384, 16.067], [9.596, 5.02, 12.422], [2.643, 9.538, 14.368], [8.007, 6.607, 11.856], [0.764, 3.884, 18.091], [0.632, 7.349, 17.836], [7.187, 2.316, 18.636], [1.054, 8.959, 15.62]]}, "structure_after_r2SCAN": {"cell_angstrom": [10.5, 10.5, 29.0], "elements": "Si Si O O Si O Si O Si Si O O O O O O Si O O Si O O Si O O O O O Si O O O O Si O O Si Si O O Si O Si Si O O Si Si O O O O O O Si O O O O O O O Si O O Si O Si Si O O Si O O O Hf Hf O Hf Hf O Hf Hf O O O O O O Hf O O O O O O O O O Hf Hf O O O Hf Hf O O O Hf O O O O Hf O Hf O O Hf Hf O Hf Hf Hf Hf O O O O O Hf O Hf O O O O O Hf O O O Hf Mg Mg Mg Mg Mg Mg O O O O Mg O O Mg Mg O O O Mg Mg O O Mg O", "tags": "101011110001111000100001101100000001100111100011101010011100011000010001112212221112122122111221222121121112122221211122121121211122221121211122111111111111111111111111", "positions_angstrom": [[9.466, 3.364, 11.888], [3.743, 7.962, 6.332], [1.02, 9.792, 12.78], [6.683, 7.696, 8.227], [9.225, 5.686, 13.812], [1.218, 7.654, 9.721], [5.696, 8.056, 11.475], [2.744, 5.623, 9.409], [7.82, 4.75, 7.385], [2.595, 2.684, 7.662], [5.491, 1.182, 6.498], [9.956, 7.125, 13.901], [4.213, 5.336, 12.801], [3.162, 0.724, 13.313], [5.158, 8.916, 10.266], [7.615, 5.301, 8.904], [2.109, 6.927, 8.642], [10.08, 1.79, 8.498], [6.248, 6.659, 10.723], [6.416, 6.373, 9.112], [4.412, 10.348, 8.46], [3.906, 3.559, 7.981], [4.159, 0.345, 6.924], [6.983, 8.514, 12.299], [4.437, 7.886, 12.446], [9.396, 4.462, 7.222], [4.738, 0.813, 11.069], [5.842, 0.669, 13.596], [6.806, 7.455, 6.615], [1.114, 6.364, 7.51], [6.284, 1.548, 8.995], [2.072, 2.208, 9.098], [2.573, 7.153, 5.48], [4.028, 4.717, 9.102], [5.128, 5.672, 8.449], [10.326, 3.37, 10.492], [10.129, 8.086, 9.738], [6.64, 1.864, 7.429], [7.368, 5.939, 6.36], [2.409, 3.424, 12.217], [3.207, 3.937, 16.003], [9.857, 4.823, 15.044], [1.154, 10.079, 11.193], [9.496, 8.738, 6.687], [3.752, 9.564, 6.032], [1.523, 3.654, 6.988], [4.565, 1.102, 12.67], [0.568, 2.157, 9.734], [4.539, 4.023, 10.519], [0.493, 5.216, 5.292], [7.377, 3.102, 14.632], [6.892, 3.44, 7.152], [10.087, 2.415, 13.079], [9.544, 8.254, 8.248], [1.056, 6.641, 5.918], [9.212, 7.161, 10.571], [10.358, 9.565, 10.391], [0.913, 1.192, 11.025], [3.296, 7.754, 7.896], [2.926, 1.389, 6.771], [8.011, 1.134, 7.032], [4.616, 3.948, 15.239], [3.866, 3.945, 12.06], [10.473, 7.84, 5.735], [5.292, 7.533, 6.0], [9.605, 1.288, 7.004], [10.063, 10.273, 6.622], [4.161, 10.145, 10.02], [0.107, 3.94, 6.284], [7.954, 8.522, 6.145], [10.096, 2.412, 5.896], [3.933, 6.777, 13.549], [5.989, 2.062, 19.998], [8.346, 6.855, 19.018], [2.093, 3.757, 21.754], [8.813, 0.256, 23.136], [8.552, 3.755, 16.123], [4.811, 7.261, 21.561], [3.566, 0.258, 23.146], [6.227, 2.007, 22.035], [6.38, 0.464, 17.885], [2.101, 8.946, 17.222], [2.085, 2.094, 17.899], [10.064, 3.76, 21.55], [1.204, 0.298, 17.818], [10.063, 0.258, 21.554], [4.862, 2.011, 23.512], [5.896, 8.951, 19.973], [4.812, 0.261, 21.558], [0.98, 5.508, 22.036], [6.078, 3.745, 18.018], [8.605, 10.368, 14.516], [0.948, 2.009, 19.839], [10.061, 7.259, 21.551], [2.092, 7.26, 21.756], [8.412, 1.798, 16.733], [10.11, 2.01, 23.51], [7.67, 9.009, 23.56], [7.67, 5.504, 23.565], [7.91, 10.311, 16.72], [6.227, 9.008, 22.038], [7.347, 5.321, 16.244], [6.668, 9.078, 15.826], [2.42, 2.008, 23.571], [10.123, 7.35, 19.345], [10.241, 0.275, 19.363], [3.404, 5.537, 19.616], [2.421, 9.008, 23.57], [3.511, 9.351, 15.944], [3.565, 7.258, 23.148], [7.342, 0.258, 21.744], [4.812, 3.765, 21.56], [2.092, 0.258, 21.758], [3.676, 1.833, 19.031], [0.979, 2.007, 22.039], [5.699, 7.119, 17.83], [7.024, 5.659, 18.201], [5.946, 5.485, 19.942], [10.111, 9.004, 23.51], [8.816, 7.254, 23.137], [10.038, 3.56, 19.464], [7.669, 2.005, 23.559], [5.044, 0.202, 19.392], [4.507, 7.435, 19.373], [0.978, 9.007, 22.039], [2.035, 5.572, 18.12], [7.342, 3.758, 21.745], [3.608, 9.359, 18.872], [7.635, 5.944, 13.602], [8.95, 1.843, 19.478], [7.339, 7.256, 21.752], [3.565, 3.758, 23.147], [10.111, 5.505, 23.507], [8.815, 3.755, 23.135], [0.57, 5.538, 19.797], [0.662, 9.018, 19.92], [4.862, 5.508, 23.522], [9.127, 9.616, 18.16], [2.419, 5.508, 23.567], [4.704, 3.749, 19.406], [3.147, 7.227, 17.727], [8.64, 4.183, 18.201], [4.864, 9.01, 23.516], [6.225, 5.505, 22.043], [6.336, 2.421, 10.636], [8.328, 1.652, 13.591], [10.127, 9.105, 14.096], [1.49, 1.902, 12.913], [6.161, 5.283, 14.722], [6.89, 9.48, 13.975], [4.954, 6.81, 14.785], [7.964, 2.716, 11.722], [3.419, 3.969, 17.672], [2.642, 9.844, 10.521], [5.611, 2.414, 14.688], [2.468, 7.278, 13.882], [4.914, 2.759, 12.666], [5.04, 8.106, 16.249], [1.046, 6.709, 15.129], [2.492, 2.465, 15.911], [2.217, 5.229, 15.937], [9.528, 4.918, 12.382], [2.487, 9.35, 14.192], [7.998, 6.788, 11.865], [0.832, 3.704, 17.916], [0.66, 7.114, 17.632], [7.286, 2.21, 18.484], [0.972, 8.832, 15.524]]}, "run_times": ["melt and quench of 2 cells with the learned potential PET-MAD, 64 runs (168 atoms): 2,048 to 5,435 s each on 4 vCPUs (AMD EPYC, Intel Xeon).", "r²SCAN relaxation, 128 runs (168 atoms): 111 to 1,016 s each on 16 vCPUs (AMD EPYC, Intel Xeon).", "HSE06 single point, 4 runs (168 atoms): 385 to 671 s each on 16 vCPUs (AMD EPYC, Intel Xeon)."]}